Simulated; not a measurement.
{"formula": "Ca2Co2Sn2C", "space_group": "C2/m", "property": "relaxed structure and formation energy", "method": {"name": "r²SCAN", "program": "dft", "known_error": "On magnetic metals in our tests, it missed measured formation enthalpies by 0.08 eV per atom and volumes by 2% on average. Its competing phases and elements may have used any of our builds. Put on one zero, their energies agreed within 0.13 meV per atom in nine of ten, but about one magnetic run in fifty ended in another state."}, "notes": ["A learned potential took the relaxation's first steps, and DFT finished it. No distortion of lower symmetry was looked for, except any that an order of spins or orbitals brings, so the crystal may be unstable against one.", "The values with spin–orbit coupling rest on a further run, with no atom moved and the spins started along c. All the others leave it out.", "The hull is built from a list of measured and predicted phases of these elements, in the same method. Most of those were relaxed by a learned potential and then loosely by DFT, which in a few left the potential's cell as it was.", "In our tests the cohesive energies of 22 transition metals missed by 0.4 eV per atom on average, and a compound carries its elements' errors in proportion.", "The states at the Fermi level are averaged over about 0.1 eV.", "Our list of phases has no other structure of this formula, so none was compared.", "r²SCAN puts the magnetic metals Cr, Fe and Co too low in energy beside many of their compounds, so one that has been made can seem unstable, most of all where that element is among its competing phases. In our tests, the formation energies of CoSb, Co₂P, Zr₂Co, HfCo₂, FeGe, FeSi and Cr₃Si lay about 0.1 to 0.2 eV per atom above measured ones, but those of Pt's alloys with Cr or Fe (CrPt₃, FePt, FePt₃ and Fe₃Pt) lay about as far below. r²SCAN puts grey tin, the reference for Sn, about 0.1 eV per atom too far below white tin, the metal (against the real difference in Mehl et al., arXiv:2010.07168). So a metal's formation energy can be about 0.1 eV too high for each Sn atom, as our fit to measured intermetallics also finds, with a wide scatter. That changes its energy above the hull only where elemental Sn is a competing phase.", "r²SCAN can give a metal moments that are too large, or that the real one lacks, and can choose the wrong order."], "structure": {"cell": {"a": 11.328, "b": 4.249, "c": 7.278, "beta": 129.07}, "sites": [["Ca", "4i", 0.4466, 0, 0.1726], ["Co", "4i", 0.1802, 0, 0.2688], ["Sn", "4i", 0.1678, 0, 0.6097], ["C", "2a", 0, 0, 0]], "relaxed_in": "r²SCAN", "before_relaxation": {"source": "a calculated one from the Alexandria database", "space_group": "C2/m", "cell": {"a": 11.206, "b": 4.294, "c": 7.307, "beta": 127.68}, "sites": [["Ca", "4i", 0.4448, 0, 0.1719], ["Co", "4i", 0.1802, 0, 0.2575], ["Sn", "4i", 0.1702, 0, 0.6054], ["C", "2a", 0, 0, 0]]}}, "values": {"formation_energy_eV_per_atom": -0.281, "energy_above_hull_meV_per_atom": 147, "cohesive_energy_eV_per_atom": 4.25, "band_gap_eV": 0.0, "states_at_fermi_level_per_eV_per_atom": 0.37, "unenhanced_sommerfeld_coefficient_mJ_per_K2_per_mol_of_atoms": 0.87, "density_g_per_cm3": 5.46, "volume_Å3_per_atom": 19.43, "magnetic_order": "antiferromagnetic", "kind_of_order_is_decided_in_this_method": true, "net_moment_μB_per_formula_unit": 0.0, "formation_energy_with_spin_orbit_eV_per_atom": -0.282, "band_gap_with_spin_orbit_eV": 0.0, "states_at_fermi_level_with_spin_orbit_per_eV_per_atom": 0.37, "dimensions_of_bonding": 3, "is_polar": false, "nearest_neighbours_Å": {"Co–C": 1.72, "Co–Sn": 2.52, "Ca–C": 2.72}, "neighbours": {"Ca": "2 C at 2.72 Å (103° apart), 4 Co (2 at 3.11 and 2 at 3.33 Å) and 5 Sn (1 at 3.23, 2 at 3.30 and 2 at 3.36 Å) [1 more Sn at 3.59 Å]", "Co": "1 C at 1.72 Å, 3 Sn (2 at 2.52 and 1 at 2.57 Å) and 2 Ca at 3.11 Å", "Sn": "3 Co (2 at 2.52 and 1 at 2.57 Å), 1 Sn at 3.06 Å and 5 Ca (1 at 3.23, 2 at 3.30 and 2 at 3.36 Å) [1 more Ca at 3.59 Å]", "C": "2 Co at 1.72 Å (180° apart) and 4 Ca at 2.72 Å [CCo₂Ca₄ octahedron, uneven bonds, angles 77 to 103°]"}, "shortest_distances_of_other_pairs_Å": {"Ca–Ca": 3.41, "Co–Co": 3.41}, "lowest_mixture_of_other_formulas": [{"formula": "CaSn", "space_group": "Cmcm", "share_of_atoms": 0.571, "formation_energy_eV_per_atom": -0.75, "structure_is_from": "the Materials Project"}, {"formula": "Co", "share_of_atoms": 0.286}, {"formula": "C", "share_of_atoms": 0.143}], "energy_above_that_mixture_meV_per_atom": 147}, "notes_on_the_results": {"notes": ["The formation energy is relative to fcc Ca, ferromagnetic fcc Co (lower in r²SCAN than its usual form), grey Sn and graphite."]}, "run_times": {"relaxation_and_ground_state": ["The learned potential PET-OMat, first guess at the structure, which DFT may not use (7 atoms): 9 s on 4 vCPUs (Intel Xeon).", "r²SCAN single point, 11 runs (7 atoms): from 12 s (240 k-points, light settings) to 52 s (240 k-points, spin-polarised, light settings) on 4 vCPUs (AMD EPYC), summing to 4.3 min.", "r²SCAN single point, 16 runs: from 9 s to 33 s (both of those: 14 atoms, 120 k-points, spin-polarised, light settings) on 16 vCPUs, summing to 4.4 min.", "r²SCAN relaxation, 5 runs (spin-polarised): from 23 s (7 atoms, 288 k-points, 8 steps) to 41 s (7 atoms, 288 k-points, 9 steps) on 16 vCPUs (AMD EPYC), summing to 2.8 min.", "r²SCAN single point with band energies (14 atoms, 336 k-points, bands at 252 k-points, spin-polarised): 48 s on 16 vCPUs (AMD EPYC).", "r²SCAN single point with density of states (14 atoms, 72 k-points, 576-point k-mesh for the density of states, spin-polarised): 28 s on 16 vCPUs (AMD EPYC).", "r²SCAN+SOC single point with density of states (14 atoms, 72 k-points, 576-point k-mesh for the density of states): 1.8 min on 16 vCPUs (AMD EPYC).", "Together these used 3.0 vCPU-hours."]}}